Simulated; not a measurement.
{"formula": "GeTe", "space_group": "R3m", "property": "point defect", "of": {"defect": "interstitial H"}, "method": {"name": "HSE06 supercell at one k-point, with the atoms relaxed from where r²SCAN+rVV10 left them after a search in PBEsol, and corrected for its size, with r²SCAN+rVV10's changes of energy in a larger supercell of 100 atoms", "program": "VASP 6.6.1, with our DFT code for the band gap and the permittivities, our DFT code for the step to the valence-band top and the gap's change on relaxing, and pydefect 0.10.1 for the correction", "known_error": "Hydrogen's levels were 0.09 eV from measured ones on average in eight semiconductors; those tests had no larger supercell and no relaxation in the hybrid. Any check of this hybrid's levels against measurement, here or in the notes, used r²SCAN's step from the supercell's highest filled level to the valence-band top. None was repeated with the hybrid's own step, which is used here. That step is calculated in our DFT code, and is taken to be the same in VASP."}, "notes": ["Charges from +1 to −1 were calculated, in a supercell of 50 atoms whose images lie 10.8 Å apart. There, at one mean-value k-point, away from Γ, VASP relaxed 17 defect structures with PBEsol, and then, with r²SCAN+rVV10, the best at each charge that the defect held. A relaxation stops, often at its first step in the second functional, once it is predicted to gain under 4 meV more in the first or 8 meV in the second, and that gain is counted. One that runs out of steps may have up to 50 meV left. The size correction (after Kumagai and Oba) uses a static permittivity of 39 to 104 by axis.", "Only the nearest neighbours are listed, so longer bonds may be left out.", "The remaining notes are on the crystal's structure and ground state.", "A real form can lie above another if it is made at high pressure or temperature. DFT can also misrank two forms, as r²SCAN puts rutile above anatase, and hcp Co above bcc.", "Without spin–orbit coupling, a narrow gap in r²SCAN+rVV10 of a compound of Sb, Te, Hg or Tl can be too wide as well as too narrow."], "caution": "The crystal's structure or ground state is in some doubt; see the notes after the results.", "structure": {"cell": {"a": 4.172, "c": 10.81}, "sites": [["Ge", "3a", 0, 0, 0], ["Te", "3a", 0, 0, 0.4677]], "relaxed_in": "r²SCAN+rVV10", "starting_structure": "a calculated one from the Materials Project"}, "values": {"host_band_gap_eV": 0.73, "stable_charges": [1, -1], "transition_levels": [{"charges": "+1/-1", "above_valence_band_eV": 0.5, "below_conduction_band_eV": 0.23}]}, "ground_state": {"method": "r²SCAN+rVV10", "program": "our DFT code", "energy_above_hull_meV_per_atom": 24, "magnetic_order": "none"}, "notes_on_the_results": {"notes": ["VASP then relaxed the perfect cell and three of the defect's structures in HSE06, on the same lattice but without dispersion forces. The perfect cell's atoms moved by up to 0.01 Å, which gained 0.02 eV, and the defect's structures were given the same moves beforehand. The valence-band top is the perfect cell's highest level, moved by HSE06's own step from its k-point to the true top, and the gap of 0.7 eV is HSE06's by our DFT code. These values leave out spin–orbit coupling, which narrows the ground state's gap by 0.08 eV. The step from the perfect cell's highest filled level to the valence-band top is 0.48 eV, by two HSE06 runs in our DFT code: the relaxed perfect supercell at its one k-point, and the crystal's own cell on a k-mesh, with its atoms given that part of the supercell's moves which keeps the crystal's symmetry. Having only one k-point shifts that level, usually downwards through the exact exchange, and counting the step from it cancels that error.", "With r²SCAN+rVV10, VASP also relaxed the states that are stable or nearly so in a larger supercell, of 100 atoms whose images lie 14.0 Å apart, and corrected them likewise. That changed their energies by −0.14 eV at +1, +0.06 eV at 0 and +0.12 eV at −1. HSE06 wasn't run in that cell, and its energies at those charges are given the same changes. A still larger cell might move a level by up to as much again, either way.", "As the Fermi level rises through the gap, the defect's charge goes from +1 to −1. (+1/−1) lies 0.50 eV above the valence-band top and 0.23 eV below the conduction-band bottom. It takes more than one electron at once (negative U), and there the charge 0 lies 0.23 eV higher by a hydrogen-like estimate.", "Counting from the valence-band top, the study from r²SCAN+rVV10's energies, in the same gap, has (+1/−1) at 0.39 eV.", "At a charge of +1, it has 1 Ge at 1.55 Å. At a charge of −1, it has 1 Ge at 1.60 Å.", "The defect's own relaxation in HSE06 gained 0.21 eV at +1, 0.03 eV at 0 and 0.02 eV at −1.", "From H₂ gas at 1000 K and 1 bar, whatever else that would form, H⁺ costs 1.30 eV with the Fermi level at the valence-band top.", "The remaining notes are on the crystal's structure and ground state.", "The crystal lies 24 meV per atom above another structure of this formula, one from Alexandria in space group R-3m, whose strongest bonds, judged by their lengths, form layers."]}, "run_times": {"this_property": ["Our DFT code, r²SCAN single point, 2 runs (2 atoms): 4 s (9×9×9 k-mesh) and 7 s (196 k-points) on 4 vCPUs (Intel Xeon).", "Our DFT code, r²SCAN single point with band energies, 4 runs (2 atoms): from 4 s (432 k-points, bands at 45 k-points) to 12 s (432 k-points, bands at 249 k-points) on 4 vCPUs, summing to 24 s.", "Our DFT code, HSE06 single point with band energies (2 atoms, 7×7×7 k-mesh, bands at 8 k-points): 24 s on 16 vCPUs (AMD EPYC).", "Our DFT code, r²SCAN DFPT Γ-point phonons, permittivity and Born charges with their ground state (2 atoms, 9×9×9 k-mesh, 18×18×18 k-mesh for the density and further k-points of its own for the field's response): 2.0 min on 4 vCPUs (AMD EPYC).", "pydefect, finite-size charge corrections, 21 runs: 2 to 3 s each on 4 vCPUs, summing to 47 s.", "Our DFT code, HSE06 single point of the perfect supercell for the step to the valence-band top (50 atoms, 1 k-point): 28 s on 16 vCPUs (Intel Xeon).", "Our DFT code, HSE06 single point with band edges, on the relaxed atoms, for the step to the valence-band top (2 atoms, 448 k-points): 20 s on 16 vCPUs (Intel Xeon).", "Our DFT code, HSE06 single point with band edges for the step to the valence-band top (2 atoms, 448 k-points): 7 s on 16 vCPUs (Intel Xeon).", "Its runs, timed or not, include those on the perfect crystal, and the semilocal search for the defect's structures."]}}